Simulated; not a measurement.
{"formula": "Ca2CuWO6", "space_group": "P2_1/c", "property": "refractive index and optical absorption", "method": {"name": "r²SCAN by independent particles, moved to HSE06's gap, without excitons, local fields, phonons or spin–orbit coupling", "program": "dft", "known_error": "We have no test on magnets, and in our tests on 54 other crystals with direct gaps over 1.2 eV, it missed the refractive index measured below the gap by 3% on average."}, "notes": ["The onsets share the error of HSE06's gap. In our tests on nine magnetic oxides of copper, HSE06's gap was always wider than the measured one, by 1.4 eV on average.", "The remaining notes are on the crystal's structure and ground state.", "r²SCAN can choose the wrong magnetic order, or give one to a crystal that really has none."], "caution": "Some of these results are doubtful; see the notes after them.", "structure": {"cell": {"a": 5.468, "b": 5.699, "c": 9.223, "beta": 126.31}, "sites": [["Ca", "4e", 0.2391, 0.0598, 0.7486], ["Cu", "2a", 0, 0, 0], ["W", "2d", 0.5, 0, 0.5], ["O", "4e", 0.167, 0.1812, 0.4548], ["O", "4e", 0.2721, 0.7181, 0.4499], ["O", "4e", 0.3401, 0.0308, 0.2493]], "relaxed_in": "r²SCAN", "starting_structure": "a calculated one from the Alexandria database"}, "values": {"refractive_index_at_long_wavelengths": 2.14, "electronic_permittivity": 4.6, "refractive_index_at_589_nm": 2.23, "refractive_index_at_589_nm_by_polarisation": {"along c": 2.19, "perpendicular to the bc plane": 2.24, "along b": 2.25}, "birefringence_at_long_wavelengths": 0.048, "birefringence_at_589_nm": 0.064, "abbe_number": 16, "onset_of_direct_absorption_at_1_per_μm_eV": 3.37, "onset_above_band_gap_eV": 0.5, "onset_of_direct_absorption_at_10_per_μm_eV": 3.39, "direct_absorption_at_589_nm_per_μm": 0, "efficiency_of_an_ideal_solar_cell_0.5_μm_thick_by_direct_absorption_percent": 1.4}, "ground_state": {"method": "r²SCAN", "program": "dft", "energy_above_hull_meV_per_atom": 50, "magnetic_order": "antiferromagnetic"}, "notes_on_the_results": {"notes": ["Every transition is moved up by 2.44 eV, which makes the least direct gap 3.37 eV, as in HSE06. The band gap in HSE06 is 2.87 eV, and without phonons nothing is absorbed between the two.", "The transition across r²SCAN's least direct gap is weak: its Kane energy 2|p|²/m is 0.06 eV, as a mean over polarisations. That is summed over the 2 transitions within about 0.03 eV of the lowest. No transition at that point up to 3.0 eV higher has a mean Kane energy of 1 eV. But absorption is strong just above that gap, so the transition across the least direct gap doesn't describe the edge.", "The polarisations' onsets lie close together: their spread, from where one reaches 1 per μm to where all do, is 0.03 eV.", "Up to 10 eV, the mean ε₂, smoothed, has peaks of 3.3 at 3.5 eV, 1.7 at 4.3 eV, 2.6 at 5.2 eV and 7.4 at 7.5 eV.", "Sunlight (AM1.5G) offers 2.6 mA/cm² above the band gap of 2.87 eV, of which a film 500 nm thick on a mirror, with no reflection at its front, absorbs 0.6 by direct transitions. With only the radiative loss of a perfect absorber with that gap, a film's efficiency would be 1.4%. With so indirect a gap a real film also absorbs with a phonon's help, as silicon does, and could be far more efficient. That is as uncertain as the absorption near the edge.", "The shift exceeds the gap that it corrects, so the strength of the absorption near the edge is uncertain. Where that absorption is strong, the index is uncertain too, even at long wavelengths. In a magnet one shift for all transitions is crude, and those within an ion's own shell, which colour many such crystals, are missing. If p, d or f levels of W form a band edge, spin–orbit coupling mixes them, which can brighten a weak or forbidden transition, though not one that parity forbids.", "The remaining notes are on the crystal's structure and ground state.", "In rougher runs, whose k-points may differ, another magnetic order has nearly the lowest one's energy, and a gap in r²SCAN that is about 0.4 eV wider.", "Without a U, the gap in r²SCAN of a compound with moments on an open d shell can be several times too narrow."]}, "run_times": {"this_property": ["HSE06 single point with band energies (40 atoms, 16 k-points, bands at 4 k-points, spin-polarised): 2.5 min on 32 vCPUs (AMD EPYC).", "r²SCAN single point with independent-particle optics, 2 runs (40 atoms, 96 k-points, spin-polarised): 2.3 min (1 k-point for the optics, 110 empty bands) and 1.7 h (166 empty bands) on 16 vCPUs (AMD EPYC).", "Together these used 29 vCPU-hours."]}}